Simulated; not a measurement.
{"formula": "HfGeVO6", "space_group": "P4_2nm", "property": "Bader charges", "method": {"name": "r²SCAN+U (U = 1 eV on V), with Bader's analysis of the density", "program": "our DFT code", "known_error": "In our tests on over 100 crystals, our DFT code's and VASP's mean charges of an element differed by 0.01 e in the median, and by about 0.3 e at most, in perchlorates, where our DFT code's match a calculation with all the electrons."}, "notes": ["A Bader charge is not an oxidation state: in a salt it's usually smaller, and in an alloy it also counts how the atoms share the space.", "Our own script averages the atoms' charges, and gives any maximum of the density on a bond between two like atoms of a non-metal or metalloid to those atoms.", "The values leave out spin–orbit coupling.", "The remaining notes are on the crystal's structure and ground state.", "r²SCAN+U can choose the wrong magnetic order, or give one to a crystal that really has none.", "A U can give moments to a compound with one d electron that really has none, as it does the metal SrVO₃, and VO₂, whose ions really pair."], "structure": {"cell": {"a": 4.573, "c": 9.066}, "sites": [["Hf", "2a", 0, 0, 0], ["Ge", "2a", 0, 0, 0.3372], ["V", "2a", 0, 0, 0.6683], ["O", "4c", 0.1827, 0.1827, 0.501], ["O", "4c", 0.2044, 0.2044, 0.1824], ["O", "4c", 0.2083, 0.2083, 0.8316]], "relaxed_in": "r²SCAN+U (U = 1 eV on V)", "starting_structure": "a calculated one from the Alexandria database"}, "values": {"mean_charges_e": {"Hf": 2.75, "Ge": 2.56, "V": 2.25, "O": -1.26}, "mean_basin_volumes_Å3": {"Hf": 9.8, "Ge": 6.2, "V": 7.0, "O": 12.0}}, "ground_state": {"method": "r²SCAN+U", "program": "our DFT code", "energy_above_hull_meV_per_atom": 75, "magnetic_order": "antiferromagnetic"}, "run_times": {"this_property": ["Our DFT code, r²SCAN+U single point with Bader charges (18 atoms, 192 k-points, spin-polarised): 35 s on 16 vCPUs (AMD EPYC)."]}}